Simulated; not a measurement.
{"formula": "BeH2", "space_group": "Ibam", "property": "the elastic constants, and the bulk, shear and Young's moduli", "method": {"name": "small strains, starting from the crystal as relaxed in revTPSS", "program": "VASP 6.6.1", "run_in": "revTPSS", "as_run": ["VASP strained the relaxed crystal, in revTPSS."], "by_quantity": ["bulk modulus: revTPSS, Hill's mean"], "in_general": "The cell is strained slightly along each independent direction, its atoms are relaxed, and the elastic constants are read from the stresses, in the ground state's own method and magnetic order. The moduli are Hill's means for a dense polycrystal at 0 K. They say how a perfect crystal gives at first, and nothing of when it yields or breaks. Our DFT code, VASP or ABINIT gives the forces and stresses, and our own scripts fit the constants to them. Outside our DFT code they also relax the atoms, and they correct VASP's stress for its cutoff."}, "notes": ["VASP strained the relaxed crystal, in revTPSS."], "structure": {"cell": {"a": 4.095, "b": 8.942, "c": 7.657}, "sites": [["Be", "4a", 0, 0, 0.25], ["Be", "8j", 0.1206, 0.1682, 0], ["H", "8j", 0.2267, 0.812, 0], ["H", "16k", 0.225, 0.0887, 0.1515]], "relaxed_in": "revTPSS", "starting_structure": "a measured one from the Crystallography Open Database"}, "values": {"bulk_modulus_in_GPa": 23, "shear_modulus_in_GPa": 27, "Young's_modulus_in_GPa": 58}, "notes_on_the_results": {"notes": ["Elastic constants in GPa (atoms relaxed under strains of about 1%, x along a and y in the plane of a and b): C₁₁ = 42.7, C₁₂ = −3.1, C₁₃ = 0.2, C₂₂ = 69.6, C₂₃ = 10.8, C₃₃ = 94.3, C₄₄ = 35.1, C₅₅ = 15.3, C₆₆ = 25.6.", "A polycrystal, by Hill's mean: bulk modulus 22.9 GPa, shear modulus 26.8 GPa, Young's modulus 57.8 GPa, Poisson's ratio 0.08."]}, "run_times": {"this_calculation": ["The learned potential PET-OMat, finite-difference Hessian to precondition DFT's relaxation, 7 runs (18 atoms): 8 to 11 s each on 4 vCPUs (AMD EPYC), summing to 68 s.", "VASP, revTPSS relaxation in a fixed cell for the elastic constants, 7 runs (18 atoms, 144 k-points): from 45 s (2 steps) to 2.6 min (5 steps) on 16 vCPUs, summing to 13 min.", "Together these used 3.6 vCPU-hours."]}}